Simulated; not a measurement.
{"formula": "BaPb2IF5", "space_group": "P4/nmm", "property": "phonon spectrum", "method": {"name": "harmonic phonons by finite displacements in r²SCAN", "program": "The DFT code for the forces and phonopy 4.13 for the interpolation, with our own scripts for the force constants and sums", "known_error": "In our tests of r²SCAN on insulators without moments, the highest optical frequency at Γ, without any longitudinal shift, was typically 1.3% from the measured one (91 crystals) and the entropy at 298 K 1.2% (62), with nine in ten within about 6 and 4%, but one soft polar mode was 30% too low."}, "notes": ["The force constants are from frozen waves at 6 distinct wavevectors, on a superlattice that is at least 12 Å across.", "The LO–TO splitting is from Born charges and ε∞ found by perturbation theory with r²SCAN.", "The optical frequencies at Γ are without the shift of the longitudinal modes.", "The sums over the modes are given whether or not the crystal survives to each temperature, and leave out anharmonicity and thermal expansion.", "An instability between the calculated wavevectors could be missed, as could a weak one to a uniform strain.", "The Debye temperature is that of a Debye spectrum with the same mean frequency, and can lie far from the usual one, which rests on the sound waves.", "The dispersion's lines are in the reciprocal axes of the conventional cell, and run from Γ up to the wave that doubles the primitive cell. A point with * is interpolated, which is least sure for the lowest branches, and can make a real mode imaginary. At ζ = 0 the longitudinal modes have their shift for that direction.", "The vibrations are calculated without spin–orbit coupling, which can shift them with such heavy atoms.", "The remaining notes are on the crystal's structure and ground state.", "Without spin–orbit coupling, the gap in r²SCAN of a halide of Tl or Pb is typically about 10% too narrow.", "With spin–orbit coupling a gap in r²SCAN is usually too narrow, so it needn't be nearer the real one than the gap without."], "structure": {"origin_choice": 2, "cell": {"a": 6.05, "c": 10.006}, "sites": [["Ba", "2a", 0.75, 0.25, 0], ["Pb", "2c", 0.25, 0.25, 0.2629], ["Pb", "2c", 0.25, 0.25, 0.6961], ["I", "2b", 0.75, 0.25, 0.5], ["F", "2c", 0.25, 0.25, 0.0344], ["F", "8j", 0.0141, 0.0141, 0.8222]], "relaxed_in": "r²SCAN", "starting_structure": "a calculated one from the Materials Project"}, "values": {"has_imaginary_modes": false, "highest_frequency_cm-1": 380, "optical_frequencies_at_gamma_cm-1": [33, 33, 47, 47, 54, 54, 55, 58, 64, 64, 71, 72, 72, 79, 83, 92, 94, 94, 103, 103, 111, 125, 131, 131, 132, 132, 137, 165, 165, 171, 171, 207, 207, 214, 224, 224, 231, 231, 241, 243, 267, 278, 280, 296, 296, 298, 298, 317, 347, 363, 372], "highest_longitudinal_frequency_at_gamma_cm-1": 373, "frequencies_at_zone_boundary_cm-1": {"Z": [19, 19, 25, 25, 34, 51, 51, 51, 54, 54, 56, 63, 63, 72, 72, 76, 84, 90, 93, 93, 93, 104, 104, 111, 125, 132, 132, 132, 132, 138, 166, 166, 171, 171, 207, 207, 215, 224, 229, 230, 230, 243, 263, 278, 280, 295, 295, 298, 298, 303, 348, 353, 372, 380], "R": [33, 33, 47, 47, 48, 48, 54, 54, 60, 60, 64, 64, 70, 70, 73, 73, 80, 80, 86, 86, 102, 102, 121, 121, 133, 133, 146, 146, 158, 158, 162, 162, 183, 183, 197, 197, 210, 210, 218, 218, 222, 222, 268, 268, 285, 285, 302, 302, 314, 314, 338, 338, 364, 364], "X": [38, 38, 46, 46, 48, 48, 53, 53, 61, 61, 63, 63, 67, 67, 72, 72, 81, 81, 86, 86, 103, 103, 120, 120, 133, 133, 146, 146, 160, 160, 162, 162, 183, 183, 196, 196, 208, 208, 221, 221, 222, 222, 267, 267, 285, 285, 302, 302, 318, 318, 344, 344, 357, 357], "M": [41, 41, 50, 50, 51, 51, 52, 52, 54, 54, 57, 57, 58, 58, 70, 70, 74, 74, 96, 96, 117, 117, 119, 119, 127, 127, 132, 132, 158, 158, 169, 169, 179, 179, 205, 205, 210, 210, 223, 223, 241, 241, 260, 260, 285, 285, 296, 296, 320, 320, 328, 328, 355, 355], "A": [43, 43, 48, 48, 51, 51, 52, 52, 53, 53, 57, 57, 63, 63, 68, 68, 78, 78, 90, 90, 113, 113, 125, 125, 127, 127, 131, 131, 158, 158, 170, 170, 177, 177, 204, 204, 211, 211, 223, 223, 240, 240, 260, 260, 284, 284, 296, 296, 320, 320, 332, 332, 352, 352]}, "dispersion_cm-1": {"(ζ, 0, 0)": {"ζ = 0": [0, 0, 0, 33, 33, 47, 54, 54, 55, 58, 60, 64, 66, 71, 72, 72, 79, 83, 92, 94, 96, 103, 103, 111, 125, 131, 132, 132, 137, 154, 165, 171, 171, 205, 207, 214, 224, 224, 231, 231, 235, 241, 243, 267, 278, 280, 296, 296, 298, 317, 347, 347, 363, 372], "ζ = 1/4*": [23, 29, 36, 38, 43, 52, 54, 56, 56, 58, 59, 66, 69, 69, 71, 71, 76, 80, 88, 90, 99, 109, 110, 120, 129, 131, 136, 138, 140, 160, 163, 169, 181, 195, 197, 201, 214, 217, 223, 229, 229, 236, 253, 270, 282, 282, 299, 300, 304, 330, 337, 345, 358, 367], "ζ = 1/2": [38, 38, 46, 46, 48, 48, 53, 53, 61, 61, 63, 63, 67, 67, 72, 72, 81, 81, 86, 86, 103, 103, 120, 120, 133, 133, 146, 146, 160, 160, 162, 162, 183, 183, 196, 196, 208, 208, 221, 221, 222, 222, 267, 267, 285, 285, 302, 302, 318, 318, 344, 344, 357, 357]}, "(ζ, ζ, 0)": {"ζ = 0": [0, 0, 0, 33, 33, 47, 54, 54, 55, 58, 60, 64, 66, 71, 72, 72, 79, 83, 92, 94, 96, 103, 103, 111, 125, 131, 132, 132, 137, 154, 165, 171, 171, 205, 207, 214, 224, 224, 231, 231, 235, 241, 243, 267, 278, 280, 296, 296, 298, 317, 347, 347, 363, 372], "ζ = 1/4*": [27, 33, 39, 46, 50, 51, 54, 54, 56, 58, 61, 63, 64, 69, 70, 72, 74, 80, 83, 103, 107, 111, 112, 118, 123, 127, 139, 142, 147, 153, 171, 175, 179, 186, 188, 204, 216, 218, 220, 225, 228, 232, 262, 262, 284, 284, 297, 298, 310, 331, 339, 341, 352, 364], "ζ = 1/2": [41, 41, 50, 50, 51, 51, 52, 52, 54, 54, 57, 57, 58, 58, 70, 70, 74, 74, 96, 96, 117, 117, 119, 119, 127, 127, 132, 132, 158, 158, 169, 169, 179, 179, 205, 205, 210, 210, 223, 223, 241, 241, 260, 260, 285, 285, 296, 296, 320, 320, 328, 328, 355, 355]}, "(0, 0, ζ)": {"ζ = 0": [0, 0, 0, 33, 33, 47, 47, 54, 54, 55, 64, 64, 71, 72, 72, 75, 83, 84, 92, 94, 94, 103, 103, 111, 125, 131, 131, 132, 132, 138, 165, 165, 171, 171, 207, 207, 214, 224, 224, 231, 231, 243, 267, 278, 280, 296, 296, 298, 298, 303, 347, 362, 372, 373], "ζ = 1/4*": [11, 11, 21, 30, 30, 49, 49, 54, 54, 56, 62, 63, 63, 72, 72, 76, 84, 87, 92, 93, 93, 104, 104, 111, 125, 131, 131, 132, 132, 138, 165, 165, 171, 171, 207, 207, 214, 224, 226, 230, 230, 243, 265, 278, 280, 295, 295, 298, 298, 303, 347, 357, 372, 377], "ζ = 1/2": [19, 19, 25, 25, 34, 51, 51, 51, 54, 54, 56, 63, 63, 72, 72, 76, 84, 90, 93, 93, 93, 104, 104, 111, 125, 132, 132, 132, 132, 138, 166, 166, 171, 171, 207, 207, 215, 224, 229, 230, 230, 243, 263, 278, 280, 295, 295, 298, 298, 303, 348, 353, 372, 380]}}, "density_of_states": {"bin_width_cm-1": 20, "percent_of_modes": [0, 5, 14, 13, 4, 6, 7, 5, 5, 4, 6, 6, 1, 3, 6, 3, 3, 4, 1]}, "mean_frequency_cm-1": 160, "mean_frequency_by_element_cm-1": {"Ba": 91, "Pb": 82, "I": 60, "F": 225}, "debye_temperature_of_the_mean_frequency_K": 307, "widest_gap_cm-1": 0, "zero_point_energy_meV_per_atom": 29.8, "vibrational_free_energy_meV_per_atom": {"50 K": 29, "100 K": 23, "200 K": -1, "298 K": -35, "600 K": -182, "1000 K": -437}, "vibrational_entropy_J_per_K_mol_atoms": {"50 K": 6.5, "100 K": 15.4, "200 K": 28.8, "298 K": 37.9, "600 K": 54.7, "1000 K": 67.3}, "isochoric_heat_capacity_J_per_K_mol_atoms": {"50 K": 9.5, "100 K": 16.3, "200 K": 21.7, "298 K": 23.4, "600 K": 24.5, "1000 K": 24.8}, "isochoric_specific_heat_at_298_K_J_per_g_K": 0.272, "mean_on_site_force_constant_N_per_m": {"Ba": 83, "Pb": 114, "I": 30, "F": 64}, "rms_displacement_along_one_axis_at_298_K_Å": {"Ba": 0.12, "Pb": 0.11, "I": 0.141, "F": 0.139}, "rms_displacement_along_one_axis_at_0_K_Å": {"Ba": 0.042, "Pb": 0.036, "I": 0.049, "F": 0.07}, "rms_displacement_by_axis_at_298_K_Å": {"Ba": {"c": 0.11, "perpendicular to c": 0.125}, "Pb": {"c": 0.115, "perpendicular to c": 0.108}, "I": {"c": 0.152, "perpendicular to c": 0.135}, "F": {"c": 0.137, "perpendicular to c": 0.141}}}, "ground_state": {"method": "r²SCAN", "program": "dft", "energy_above_hull_meV_per_atom": 0, "magnetic_order": "none"}, "notes_on_the_results": {"notes": ["The zone's boundary is listed only where a wave doubles the cell. The softest mode there has 63% of its kinetic energy on Pb, 25% on Ba and 12% on F, and moves the atoms mostly perpendicular to c.", "The spectrum has no gap wider than 6 cm⁻¹."]}, "run_times": {"this_property": ["r²SCAN single point (18 atoms, 64 k-points): 21 s on 4 vCPUs (AMD EPYC).", "r²SCAN single point, 46 runs: from 8 s (18 atoms, 64 k-points) to 29 s (36 atoms, 32 k-points) on 16 vCPUs (AMD EPYC), summing to 16 min.", "r²SCAN DFPT permittivity and Born charges with their ground state (18 atoms, 36 k-points, further k-points of its own for the field's response): 23 s on 16 vCPUs (AMD EPYC).", "phonopy, phonon spectrum and thermal properties from given force constants (18 atoms): 4 s on 4 vCPUs (AMD EPYC).", "phonopy, phonon density of states from given force constants (18 atoms): 3 s on 4 vCPUs (AMD EPYC).", "phonopy, phonon dispersion from given force constants (18 atoms): 3 s on 4 vCPUs (AMD EPYC).", "Together these used 4.3 vCPU-hours."]}}